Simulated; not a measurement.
{"formula": "ZnIn2O4", "space_group": "Pnma", "property": "orbital make-up of the electronic states", "method": {"name": "r²SCAN, with Löwdin's projections of the states", "program": "our DFT code", "known_error": "In our tests on 61 crystals, our DFT code and VASP agreed within 0.05 eV on a centre and 1 point on a share nine times in ten, but another choice of orbitals often changes a share by 10 to 60% of itself, and typically moves a centre by 0.1 eV, or by 0.3 for an early metal's d and 0.7 for a metal's p."}, "notes": ["Our DFT code projects the states on free atoms' orbitals, made orthogonal by Löwdin's method, and our own script averages over energy, so counts and shares are approximate.", "A shell's centre is the mean energy of the middle 80% of its filled states, over all its element's atoms, and its marks are the means around their 10% and 90% points. Its count includes its share of the bonds, so a formally empty shell has one too.", "What a shell has below the lowest energy that is counted, as in the 2s bands of N, O and F, is left out, so its count can be short.", "In our tests against measurement (in arXiv:1505.05245 and arXiv:2007.11150), r²SCAN put the d states of Zn and Cd 1.6 to 3.2 eV too high.", "Energies are from the valence-band top, and states are counted down to −12 eV, or −17 for Zn 3d and In 5s. A shell may have gaps between its marks, so its centre is a mean and needn't be a level. Weight in a distant band can pull a mark far out, and the centre too.", "The shares of the highest filled and the lowest empty state are means over any states that are degenerate with them. Those within 0.3 eV can differ, since a flatter band nearby can outweigh that state.", "These states are calculated without spin–orbit coupling, which would split In 5p.", "The remaining notes are on the crystal's structure and ground state.", "The gap of an oxide of Zn, Cd, In or tetravalent Sn in r²SCAN is often half the real one."], "caution": "Some of these results are doubtful; see the notes after them.", "values": {"filled_shells": {"Zn 3d": {"electrons_per_atom": 9.9, "centre_eV": -5.05, "lower_mark_eV": -5.9, "upper_mark_eV": -2.8}, "In 5s": {"electrons_per_atom": 0.6, "centre_eV": -5.02, "lower_mark_eV": -6.1, "upper_mark_eV": -3.2}, "In 5p": {"electrons_per_atom": 0.7, "centre_eV": -3.3, "lower_mark_eV": -5.4, "upper_mark_eV": -1.7}, "O 2p": {"electrons_per_atom": 5.0, "centre_eV": -2.51, "lower_mark_eV": -5.3, "upper_mark_eV": -0.7}}, "shares_within_0.3_eV_of_the_valence_band_top_percent": {"O 2p": 81, "Zn 3d": 15, "In 5p": 1, "the rest": 3}, "shares_within_0.3_eV_of_the_conduction_band_bottom_percent": {"In 5s": 39, "O 2p": 10, "Zn 3d": 3, "In 5p": 2, "the rest": 46}, "shares_of_the_highest_filled_state_percent": {"O 2p": 81, "Zn 3d": 15, "the rest": 3}, "shares_of_the_lowest_empty_state_percent": {"In 5s": 42, "O 2p": 5, "Zn 3d": 3, "the rest": 49}}, "structure": {"cell": {"a": 10.41, "b": 3.284, "c": 10.536}, "sites": [["Zn", "4c", 0.1307, 0.25, 0.0833], ["In", "4c", 0.1115, 0.25, 0.4178], ["In", "4c", 0.139, 0.25, 0.7852], ["O", "4c", 0.0244, 0.25, 0.6132], ["O", "4c", 0.2261, 0.25, 0.2425], ["O", "4c", 0.261, 0.25, 0.9615], ["O", "4c", 0.4591, 0.25, 0.3746]], "relaxed_in": "r²SCAN", "starting_structure": "a calculated one from the Alexandria database"}, "ground_state": {"method": "r²SCAN", "program": "our DFT code", "energy_above_hull_meV_per_atom": 73, "magnetic_order": "none"}, "notes_on_the_results": {"notes": ["The rest of the states lies in shells that aren't named, such as most elements' outer s, or in no orbital, as between the atoms. At the conduction-band bottom it is so large that the named shells are a poor description. Most metals' empty p shells aren't projected on, so their neighbours' counts and shares take in part of that weight.", "The remaining notes are on the crystal's structure and ground state.", "Another structure of this formula, one from the Materials Project in space group Fd-3m, lies 40 meV per atom below the crystal."]}, "run_times": {"this_property": ["Our DFT code, r²SCAN single point with density of states (28 atoms, 72 k-points, 612-point k-mesh for the density of states): 67 s on 16 vCPUs (AMD EPYC)."]}}